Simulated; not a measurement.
{"formula": "Mg5Au2Ga", "space_group": "Pbam", "property": "relaxed structure and formation energy", "method": {"name": "r²SCAN", "program": "dft", "known_error": "On alloys and other crystals with few anions or none in our tests, it missed measured formation enthalpies by 0.05 eV per atom and volumes by 1.5% on average. Its competing phases and elements may have used any of our builds. Put on one zero, their energies agreed within 0.13 meV per atom in nine of ten, but about one magnetic run in fifty ended in another state."}, "notes": ["A learned potential took the relaxation's first steps, and DFT finished it. No distortion of lower symmetry was looked for, except any that an order of spins or orbitals brings, so the crystal may be unstable against one.", "The values with spin–orbit coupling rest on a further run, with no atom moved. All the others leave it out.", "The hull is built from a list of measured and predicted phases of these elements, in the same method. Most of those were relaxed by a learned potential and then loosely by DFT, which in a few left the potential's cell as it was.", "In our tests the cohesive energies of 22 transition metals missed by 0.4 eV per atom on average, and a compound carries its elements' errors in proportion.", "The states at the Fermi level are averaged over about 0.1 eV.", "A label such as Mg1 counts that element's sites, in the structure's order.", "The formation energy is relative to hcp Mg, fcc Au and α-Ga.", "Our list of phases has no other structure of this formula, so none was compared."], "values": {"formation_energy_eV_per_atom": -0.389, "energy_above_hull_meV_per_atom": 39, "cohesive_energy_eV_per_atom": 2.67, "band_gap_eV": 0.0, "states_at_fermi_level_per_eV_per_atom": 0.24, "unenhanced_sommerfeld_coefficient_mJ_per_K2_per_mol_of_atoms": 0.57, "density_g_per_cm3": 6.56, "volume_Å3_per_atom": 18.53, "magnetic_order": "none", "formation_energy_with_spin_orbit_eV_per_atom": -0.396, "band_gap_with_spin_orbit_eV": 0.0, "states_at_fermi_level_with_spin_orbit_per_eV_per_atom": 0.24, "dimensions_of_bonding": 3, "is_polar": false, "nearest_neighbours_Å": {"Mg–Ga": 2.74, "Mg–Au": 2.79}, "neighbours": {"Mg1": "4 Au at 2.86 Å, 2 Ga at 2.94 Å and 6 Mg (2 at 3.07 and 4 at 3.20 Å)", "Mg2": "1 Ga at 2.74 Å, 4 Au (2 at 2.86 and 2 at 3.04 Å) and 7 Mg at 2.96 to 3.13 Å", "Mg3": "2 Ga at 2.74 Å, 4 Au at 2.79 to 3.14 Å and 7 Mg (2 at 3.10, 2 at 3.13 and 3 at 3.20 Å)", "Au": "10 Mg at 2.79 to 3.14 Å", "Ga": "8 Mg (6 at 2.74 and 2 at 2.94 Å) [cube]"}, "shortest_distances_of_other_pairs_Å": {"Au–Ga": 3.45, "Au–Au": 3.57}, "lowest_mixture_of_other_formulas": [{"formula": "Mg2Au", "space_group": "Pnma", "share_of_atoms": 0.75, "formation_energy_eV_per_atom": -0.512}, {"formula": "MgGa", "space_group": "Cmcm", "share_of_atoms": 0.25, "formation_energy_eV_per_atom": -0.173, "structure_is_by_analogy": true}], "energy_above_that_mixture_meV_per_atom": 39}, "structure": {"cell": {"a": 5.889, "b": 11.294, "c": 4.457}, "sites": [["Mg", "2a", 0, 0, 0], ["Mg", "4g", 0.1146, 0.2648, 0], ["Mg", "4h", 0.1716, 0.6099, 0.5], ["Au", "4h", 0.1411, 0.8601, 0.5], ["Ga", "2c", 0, 0.5, 0]], "relaxed_in": "r²SCAN", "before_relaxation": {"source": "a calculated one from the Alexandria database", "space_group": "Pbam", "cell": {"a": 6.006, "b": 11.556, "c": 4.398}, "sites": [["Mg", "2a", 0, 0, 0], ["Mg", "4g", 0.0993, 0.2635, 0], ["Mg", "4h", 0.1828, 0.6091, 0.5], ["Au", "4h", 0.149, 0.8565, 0.5], ["Ga", "2c", 0, 0.5, 0]]}}, "notes_on_the_results": {"notes": ["No moments survive from a start with parallel spins."]}, "run_times": {"relaxation_and_ground_state": ["The learned potential PET-MAD, first guess at the structure, which DFT may not use (16 atoms): 10 s on 4 vCPUs (AMD EPYC).", "r²SCAN single point, 2 runs (16 atoms): 18 s (120 k-points, light settings) and 26 s (36 k-points, spin-polarised) on 4 vCPUs (AMD EPYC).", "r²SCAN single point, 2 runs (16 atoms): 14 s (288 k-points) and 16 s (120 k-points, spin-polarised, light settings) on 16 vCPUs (AMD EPYC).", "r²SCAN relaxation, 2 runs (16 atoms): 17 s (140 k-points, 5 steps) and 18 s (288 k-points, 4 steps) on 16 vCPUs (AMD EPYC).", "r²SCAN single point with band energies (16 atoms, 168 k-points, bands at 156 k-points): 15 s on 16 vCPUs (AMD EPYC).", "r²SCAN single point with density of states (16 atoms, 64 k-points, 512-point k-mesh for the density of states): 11 s on 16 vCPUs (AMD EPYC).", "r²SCAN+SOC single point with density of states (16 atoms, 64 k-points, 512-point k-mesh for the density of states): 41 s on 16 vCPUs (AMD EPYC).", "Together these used 39 vCPU-minutes."]}}